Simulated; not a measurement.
{"formula": "Zn7Al2", "space_group": "P-31m", "property": "relaxed structure and formation energy", "method": {"name": "r²SCAN", "program": "dft", "known_error": "On alloys and other crystals with few anions or none in our tests, it missed measured formation enthalpies by 0.05 eV per atom and volumes by 1.5% on average. Its competing phases and elements may have used any of our builds. Put on one zero, their energies agreed within 0.13 meV per atom in nine of ten, but about one magnetic run in fifty ended in another state."}, "notes": ["A learned potential took the relaxation's first steps, and DFT finished it. No distortion of lower symmetry was looked for, except any that an order of spins or orbitals brings, so the crystal may be unstable against one.", "The hull is built from a list of measured and predicted phases of these elements, in the same method. Most of those were relaxed by a learned potential and then loosely by DFT, which in a few left the potential's cell as it was.", "The states at the Fermi level are averaged over about 0.1 eV.", "A label such as Zn1 counts that element's sites, in the structure's order.", "The formation energy is relative to hcp Zn and fcc Al.", "Our list of phases has no other structure of this formula, so none was compared."], "structure": {"cell": {"a": 4.824, "c": 6.6}, "sites": [["Zn", "1a", 0, 0, 0], ["Zn", "6k", 0.3325, 0, 0.3365], ["Al", "2c", "1/3", "2/3", 0]], "relaxed_in": "r²SCAN", "before_relaxation": {"source": "a calculated one from the Alexandria database", "space_group": "P-31m", "cell": {"a": 4.812, "c": 6.967}, "sites": [["Zn", "1a", 0, 0, 0], ["Zn", "6k", 0.3327, 0, 0.3352], ["Al", "2c", "1/3", "2/3", 0]]}}, "values": {"formation_energy_eV_per_atom": 0.033, "energy_above_hull_meV_per_atom": 33, "cohesive_energy_eV_per_atom": 1.91, "band_gap_eV": 0.0, "states_at_fermi_level_per_eV_per_atom": 0.27, "unenhanced_sommerfeld_coefficient_mJ_per_K2_per_mol_of_atoms": 0.63, "density_g_per_cm3": 6.39, "volume_Å3_per_atom": 14.78, "magnetic_order": "none", "dimensions_of_bonding": 3, "is_polar": false, "nearest_neighbours_Å": {"Zn–Zn": 2.69, "Zn–Al": 2.74}, "neighbours": {"Zn1": "6 Zn at 2.74 Å and 6 Al at 2.78 Å [cuboctahedron]", "Zn2": "10 Zn at 2.69 to 2.79 Å and 2 Al at 2.74 Å [cuboctahedron]", "Al": "9 Zn (6 at 2.74 and 3 at 2.78 Å) and 3 Al at 2.78 Å [cuboctahedron]"}, "lowest_mixture_of_other_formulas": [{"formula": "Zn", "share_of_atoms": 0.778}, {"formula": "Al", "share_of_atoms": 0.222}], "energy_above_that_mixture_meV_per_atom": 33}, "notes_on_the_results": {"notes": ["The relaxed crystal is itself among the listed phases, one from Alexandria.", "No lower state came from starting with parallel or opposed spins."]}, "run_times": {"relaxation_and_ground_state": ["The learned potential PET-MAD, first guess at the structure, which DFT may not use (9 atoms): 10 s on 4 vCPUs (Intel Xeon).", "r²SCAN single point, 9 runs (9 atoms): from 7 s (294 k-points, light settings) to 15 s (294 k-points, spin-polarised, light settings) on 4 vCPUs (AMD EPYC), summing to 98 s.", "r²SCAN single point, 4 runs (18 atoms, spin-polarised, light settings): from 7 s (147 k-points) to 11 s (162 k-points) on 16 vCPUs (AMD EPYC), summing to 35 s.", "r²SCAN relaxation, 2 runs (9 atoms): 11 s (294 k-points, 9 steps) and 28 s (648 k-points, 27 steps) on 16 vCPUs (AMD EPYC).", "r²SCAN single point with band energies (9 atoms, 384 k-points, bands at 185 k-points): 6 s on 16 vCPUs (AMD EPYC).", "Together these used 29 vCPU-minutes."]}}